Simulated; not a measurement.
{"formula": "CaAg2Ge2", "space_group": "I4/mmm", "property": "dilute substitutional solute", "of": {"solute": "Sb"}, "method": {"name": "r²SCAN supercell, relaxed in a fixed cell and corrected for its strain", "program": "dft", "known_error": "In pure non-magnetic metals, plain r²SCAN missed 22 measured heats of solution by 0.13 eV on average and up to 0.5, 32 changes of volume by 0.6 Å³ and up to 3.8, with transition metals' the worst, and 18 bindings with a vacancy by 0.07 eV and up to 0.2, and all three heats at saturation were 0.3 to 0.7 eV too high; no compound was checked."}, "notes": ["One atom of Sb took the place of one of Ge or Ag or Ca in a supercell of 50 atoms that repeats every 9.7 Å, and the atoms were relaxed in the fixed cell. Each of three unlike sites was calculated."], "caution": "Some of these results are doubtful; see the notes after them.", "values": {"replaces": "Ge", "heat_of_solution_from_its_element_eV": -0.28, "chemical_potential_of_the_replaced_atom_for_that_heat_from_its_element_eV": -0.09, "heat_of_solution_at_saturation_eV": 0.53, "change_of_volume_Å3_per_solute_atom": 12.4}, "structure": {"cell": {"a": 4.323, "c": 10.895}, "sites": [["Ca", "2a", 0, 0, 0], ["Ag", "4d", 0, 0.5, 0.25], ["Ge", "4e", 0, 0, 0.3901]], "relaxed_in": "r²SCAN", "starting_structure": "a measured one from the Crystallography Open Database"}, "ground_state": {"method": "r²SCAN", "program": "dft", "energy_above_hull_meV_per_atom": 14, "magnetic_order": "none"}, "notes_on_the_results": {"notes": ["Its heat of solution on Ge is −0.28 eV, counted from rhombohedral Sb (space group R-3m), so dissolving it gives off heat. That is for the growth of the host that favours the solute most, with a chemical potential, counted from the element at 0 K, of −0.09 eV for Ge, in equilibrium with elemental Ag, solid CaGe₂ from the Materials Project and solid CaAgGe from the Materials Project. The heat would be 0.81 eV on Ag and 1.83 eV on Ca, in the growth that favours each. So those differences needn't be site preferences. The Sb prefers the site of Ge to that of Ag by 1.09 eV where the host is grown poorest in Ge, and the site of Ge to that of Ag by 1.00 eV where it is poorest in Ag or Ca. At saturation the heat on Ge is 0.53 eV, with chemical potentials, counted from the elements at 0 K, of −0.72 eV for Sb and 0.00 eV for Ge, in equilibrium with elemental Ag, elemental Ge, solid CaGe₂ from the Materials Project and solid CaAgSb from the Materials Project. The higher the heat at saturation, the less dissolves.", "With the Sb on Ge, relaxing moves the nearest atoms: 1 Ge by 0.17 Å outwards; 4 Ag by 0.16 Å outwards. The Sb ends 0.02 Å off the site, and as nearest neighbours has 1 Ge at 2.58 Å and 4 Ag at 2.80 Å. By the cell's stress and the host's bulk modulus, each atom of Sb would swell the crystal by 12.4 Å³, or 61% of a mean atom's volume. For the fixed cell's strain, 0.02 eV has been taken off its energy there. For a large misfit, larger cells changed the heats by up to 0.2 eV in our three tests, and may change them by more. This state has no moments, and no run started with one on the solute.", "On Ag the Sb would change the volume by +13.7 Å³, and has 4 Ge at 2.77 Å and 4 Ag at 3.12 Å. On Ca it would change the volume by +7.6 Å³, ends 0.76 Å off the site, and has 4 Ge at 2.92 Å and 2 Ag at 3.11 Å.", "No site between the atoms was calculated. Each cell was relaxed again after the Sb had been pushed 0.3 Å off its place, so that no symmetry could hold it. That lowered the cell's energy by 0.24 eV for the lone Sb on Ca, and the results above are for that form. A lower form may still have been missed. Zero-point motion and the entropy of vibrations are left out."]}, "run_times": {"this_property": ["Choice of a supercell: 3 s on 16 vCPUs (AMD EPYC).", "r²SCAN single point (5 atoms, 1,440 k-points): 89 s on 4 vCPUs (Intel Xeon 6975P-C).", "r²SCAN single point, 10 runs: from 20 s (5 atoms, 1,440 k-points) to 5.3 min (50 atoms, 144 k-points) on 16 vCPUs, summing to 19 min.", "r²SCAN relaxation in a fixed cell, 10 runs (50 atoms, 18 k-points): from 26 s (4 steps) to 78 s (5 steps) on 16 vCPUs, summing to 8.5 min.", "Together these used 7.3 vCPU-hours.", "Its runs, timed or not, include those on the perfect crystal, but not any shared ones behind its elements' energies and its competing phases."]}}